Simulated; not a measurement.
{"film": "amorphous MgSiO₃", "guest": "Os", "charge": "+1", "method": "Plane-wave PAW DFT in our DFT code, at Γ, in fixed periodic cells with one added atom of the guest. Many starts were proposed by a learned potential, and r²SCAN found every structure here, with a cutoff of 330 eV, coarse grids and a held total spin. Energies are single points at those structures, with a free spin and the program's search for lower electronic states, in r²SCAN, r²SCAN+rVV10 and PBEsol at 570 eV, and in HSE06 and DD-PBE0 at 510 eV. (The cutoffs are smooth, and the program's warnings quote their upper ends, 10% higher.) Another method may prefer another site, spin or path than r²SCAN's. DD-PBE0 is PBE0 with 1/ε∞ of exact exchange, here 0.4. A full shell with a wide gap was tested for a magnetic state only in r²SCAN. There is no spin–orbit coupling, and no thermal or zero-point term. A cell's highest filled and lowest empty Kohn–Sham levels are given where they lie at the guest, shifted for its images, which can put them outside the gap.", "cells": "The film is modelled by 5 periodic cells, with no surface, which were chosen from 8 for a low energy and a wide gap. They were quenched from the melt, with springs to keep hot anions from pairing: 5 by the learned potential NEP89, under 1 GPa, at a median of about 9 K/ps. The learned potential PET-MAD-S 1.6 then annealed each briefly and kept whichever of 210 or more local disturbances lowered it, and r²SCAN+rVV10 relaxed it to zero stress. This record uses 2 of them.", "check_against_measurements": "This film and charge haven't been checked. In the method's main check, which it missed, singly charged ions' barriers in SiO₂ and As₂Se₃ were about a quarter too low. Six looser comparisons were from 56% too low to 31% too high, and four disputed or doubtful measurements were missed by factors of 2 to 9.", "known_errors": "Cells' barriers scatter by a median 21% of their mean. A missed chain leaves a barrier too high, and a missed site too low. Searched twice as hard from another seed, 11 barriers under 2.8 eV moved by a mean of 7% (37% at worst). Higher ones are usually too high: 11 moved by a mean of 12% (39% at worst), mostly downwards. The RPA, at r²SCAN's structures, differed from 113 full shells' barriers by a mean of 4%, and VASP's r²SCAN from 14 barriers by 1%. In cells four times as large, 9 barriers at charge +1 moved by a mean of 1.4%, and 3 other saddles weren't found again. Real films have rarer and deeper traps, and other defects, than a few small cells do.", "film_alone": {"atoms_in_a_cell": {"Mg": 22, "O": 66, "Si": 22}, "density_g_per_cm3": 2.81, "r²SCAN_permittivity_at_Γ_as_a_median_of_three_cells": {"static": 7.14, "optical": 2.53}, "gap_at_Γ_eV": {"r²SCAN": 4.49, "r²SCAN+rVV10": 4.39, "PBEsol": 3.8, "HSE06": 5.57, "DD-PBE0": 7.84}}, "definitions": "A cell's barrier is the highest top on the lowest chain of hops found that takes the guest from its lowest site to a site at least 10 Å away, and counts from the lowest site. The search, in r²SCAN, pulled the guest from the low sites in many directions, ran elastic bands between some of them, converged the saddles that mattered, and relaxed to both sides of each. The other methods were run only at the first site and r²SCAN's one or two highest tops, so they can miss their own highest. It's that atom's own barrier, with no field and no other defect. The charge is the whole cell's, and the barrier has no correction for its images. The film's strain energy is that of its atoms as they stand, with the guest taken away, over the untouched film. Its lasting change compares the last site with the first, each emptied and relaxed. Two of the film's atoms count as bonded up to 0.33 Å over their covalent radii's sum, unless both are Si, Ge, B or P and they share two or more N, O or C neighbours. A bond is listed as broken or made only if their distance also changes by over 0.5 Å, and a metal's contacts with metals, Si or Ge aren't listed.", "this_charge's_mean_energy_over_the_stablest_at_mid-gap_eV": {"r²SCAN": 0.19, "HSE06": 0.6}, "mean_barrier_eV": {"r²SCAN": 2.75, "r²SCAN+rVV10": 2.71, "PBEsol": 2.33, "HSE06": 2.77, "DD-PBE0": 2.96}, "methods_spread_percent_of_r²SCAN's": 23, "methods_agree_on_the_cells'_order": true, "rates": {"about": "log₁₀ of the rate a second of such a move, from each method's mean barrier, with an assumed prefactor of 10¹³ a second, no field, and the film and the charge unchanged. An error of 0.2 eV is 1.5 powers of ten at 400 °C.", "100 °C": {"r²SCAN": -24.1, "r²SCAN+rVV10": -23.6, "PBEsol": -18.5, "HSE06": -24.4, "DD-PBE0": -27.0, "r²SCAN's_slowest_and_fastest_cells": [-31.4, -16.8]}, "400 °C": {"r²SCAN": -7.6, "r²SCAN+rVV10": -7.3, "PBEsol": -4.4, "HSE06": -7.7, "DD-PBE0": -9.2, "r²SCAN's_slowest_and_fastest_cells": [-11.6, -3.5]}}, "by_cell": {"cell 1": {"search": "8 paths that a learned potential proposed, 305 pulls and 16 bands met 171 sites and 40 converged saddles, in 15,313 force calls, of which the last 5,062 gained little or nothing.", "barrier_eV": {"r²SCAN": 3.29, "r²SCAN+rVV10": 3.28, "PBEsol": 2.86, "HSE06": 3.21, "DD-PBE0": 3.31}, "r²SCAN": {"lowest_site": {"film's_bonds_changed": {"broken": {"Mg–O": 1}, "made": {"Mg–O": 2}}, "neighbours_Å": "O 1.95, O 2.02, Mg 3.33, Mg 3.40", "guest's_Bader_charge_e": 0.55, "cell's_moment_μB": 3.0, "guest's_Hirshfeld_moment_μB": 2.64, "highest_filled_level": {"over_the_film's_valence_edge_eV": 1.24, "share_on_the_guest": 0.78}, "lowest_empty_level": {"over_the_film's_valence_edge_eV": 2.92, "share_on_the_guest": 0.87}, "film's_strain_energy_eV": 1.46, "atoms_within_3.6_Å_of_the_guest_xyz": "O -1.62 -0.45 -0.98; O 1.77 0.61 0.76; Si -2.44 0.79 -1.78; Si 1.79 2.14 1.48; O 0.29 2.73 1.58; Mg 3.18 -0.39 -0.35; O -2.27 2.19 -1.05; O 2.44 -0.51 -2.21; Mg -1.19 3.10 0.29; Mg 0.67 -0.53 -3.29; O 0.89 -3.25 -0.61; O 1.10 -0.46 3.31"}, "highest_top": {"distance_from_the_lowest_site_Å": 3.7, "film's_bonds_changed_since_then": {"broken": {"Mg–O": 2}, "made": {"Mg–O": 1}}, "neighbours_Å": "O 2.25, O 2.38, O 2.47, O 2.50, Mg 2.51, O 2.51", "guest's_Bader_charge_e": 0.57, "cell's_moment_μB": 3.0, "guest's_Hirshfeld_moment_μB": 2.52, "highest_filled_level": {"over_the_film's_valence_edge_eV": 1.29, "share_on_the_guest": 0.8}, "lowest_empty_level": {"over_the_film's_valence_edge_eV": 2.56, "share_on_the_guest": 0.7}, "film's_strain_energy_eV": 1.28, "atoms_within_3.6_Å_of_the_guest_xyz": "O 2.14 -0.56 -0.38; O -1.84 1.38 0.63; O -1.13 0.79 -2.04; O 0.36 -1.74 -1.75; Mg -1.19 -0.36 2.18; O -2.16 -1.14 0.58; Si 1.68 -0.88 -1.94; Si 0.24 1.65 -2.20; O 0.70 2.59 -0.97; O 1.40 0.57 -2.69; Mg -1.35 -0.95 -3.00; Mg -2.76 1.61 -1.31; O 0.28 -0.76 3.37; Si -2.42 -2.46 -0.35; O 2.71 -0.25 2.17; Si 3.39 -0.68 0.73"}, "hops": [{"top_eV": 3.29, "top_is": "the highest point of a pull or a band, as no saddle converged", "neighbours_at_the_top_Å": "O 2.25, O 2.38, O 2.47, O 2.50, Mg 2.51, O 2.51", "next_site_eV": 1.76, "neighbours_there_Å": "O 1.97, O 2.00, O 2.67", "guest_moves_Å": 5.1, "film's_largest_move_Å": 1.4, "lesser_sites_passed": 2}, {"top_eV": 2.44, "neighbours_at_the_top_Å": "O 1.98, O 2.06, O 2.62, O 2.67", "next_site_eV": 1.23, "neighbours_there_Å": "O 1.99, O 2.00, O 2.50", "guest_moves_Å": 0.9, "film's_largest_move_Å": 1.4}, {"top_eV": 2.81, "top_is": "the highest point of a pull or a band, as no saddle converged", "neighbours_at_the_top_Å": "O 2.00, O 2.25, O 2.37, O 2.63", "next_site_eV": 1.57, "neighbours_there_Å": "O 2.05, O 2.15, O 2.43, O 2.69", "guest_moves_Å": 3.8, "film's_largest_move_Å": 0.5, "lesser_sites_passed": 2}, {"top_eV": 2.84, "top_is": "the highest point of a pull or a band, as no saddle converged", "neighbours_at_the_top_Å": "O 2.01, O 2.31, O 2.47, O 2.63", "next_site_eV": 2.35, "neighbours_there_Å": "O 2.02, O 2.20, O 2.32", "guest_moves_Å": 1.9, "film's_largest_move_Å": 0.8, "lesser_sites_passed": 2}, {"top_eV": 2.79, "neighbours_at_the_top_Å": "O 2.01, O 2.47, O 2.59, O 2.64, O 2.68, Mg 3.05", "next_site_eV": 2.29, "neighbours_there_Å": "O 1.92, O 2.12, O 2.52, Mg 2.62, Si 2.68", "guest_moves_Å": 1.4, "film's_largest_move_Å": 0.8, "lesser_sites_passed": 2}, {"top_eV": 3.04, "neighbours_at_the_top_Å": "O 1.99, O 2.22, O 2.32, Si 2.39, O 2.42", "next_site_eV": 2.49, "neighbours_there_Å": "O 1.84, O 2.04, Si 2.29", "guest_moves_Å": 1.7, "film's_largest_move_Å": 1.5}], "film's_bonds_changed_at_the_end": {"broken": {"Mg–O": 5, "Si–O": 1}, "made": {"Mg–O": 6}}, "lasting_change_in_the_film_eV": 0.19}}, "cell 2": {"search": "7 paths that a learned potential proposed, 387 pulls and 11 bands met 177 sites and 43 converged saddles, in 13,173 force calls, of which the last 3,834 gained little or nothing.", "barrier_eV": {"r²SCAN": 2.21, "r²SCAN+rVV10": 2.14, "PBEsol": 1.8, "HSE06": 2.33, "DD-PBE0": 2.6}, "r²SCAN": {"lowest_site": {"film's_bonds_changed": {"broken": {"Mg–O": 7}, "made": {"Mg–O": 9}}, "neighbours_Å": "O 1.93, O 2.04, O 2.65, Mg 2.67", "guest's_Bader_charge_e": 0.51, "cell's_moment_μB": 3.0, "guest's_Hirshfeld_moment_μB": 2.54, "highest_filled_level": {"over_the_film's_valence_edge_eV": 1.44, "share_on_the_guest": 0.86}, "lowest_empty_level": {"over_the_film's_valence_edge_eV": 3.27, "share_on_the_guest": 0.76}, "film's_strain_energy_eV": 1.25, "atoms_within_3.6_Å_of_the_guest_xyz": "O 0.85 0.50 1.66; O -0.70 -1.25 -1.45; O -1.25 -2.19 0.82; Mg 2.01 -1.70 -0.43; Si -0.64 -2.68 -0.61; Mg -0.66 0.78 2.89; O 0.94 1.14 -2.86; Si 2.39 0.12 2.23; O 0.82 -3.23 -0.26; O 2.75 -1.34 1.45; O 2.55 -0.84 -2.07; O -0.86 -1.23 3.19; Mg -1.51 -0.66 -3.15"}, "highest_top": {"distance_from_the_lowest_site_Å": 10.2, "film's_bonds_changed_since_then": {"broken": {"Mg–O": 9}, "made": {"Mg–O": 7}}, "neighbours_Å": "O 2.03, O 2.07, O 2.25, O 2.28, Mg 2.73", "guest's_Bader_charge_e": 0.46, "cell's_moment_μB": 3.0, "guest's_Hirshfeld_moment_μB": 2.11, "highest_filled_level": {"over_the_film's_valence_edge_eV": 1.33, "share_on_the_guest": 0.67}, "lowest_empty_level": {"over_the_film's_valence_edge_eV": 2.58, "share_on_the_guest": 0.45}, "film's_strain_energy_eV": 4.04, "atoms_within_3.6_Å_of_the_guest_xyz": "O -1.13 -1.26 -1.11; O 1.41 0.81 1.28; O 1.35 0.12 -1.79; O 0.63 -1.97 0.97; Si 0.37 1.36 -2.12; Mg -0.64 2.60 0.52; O -0.95 2.23 -1.59; Mg 2.35 -0.95 1.57; Mg 0.12 -2.87 -1.03; Si -2.48 -1.05 -1.99; O 2.99 -1.53 -0.23; Si -0.45 -2.78 1.85; Mg -0.06 0.88 3.27; Mg -2.84 1.18 1.71; Si 2.06 2.25 1.75; O -2.78 2.19 0.04; O -1.86 0.11 3.08"}, "hops": [{"top_eV": 1.05, "neighbours_at_the_top_Å": "O 1.96, O 2.56, O 2.67, Mg 2.77", "next_site_eV": 0.05, "neighbours_there_Å": "O 1.94, O 2.09, Mg 3.24", "guest_moves_Å": 3.3, "film's_largest_move_Å": 1.1, "lesser_sites_passed": 2}, {"top_eV": 1.02, "top_is": "the highest point of a pull or a band, as no saddle converged", "neighbours_at_the_top_Å": "O 1.92, O 2.60, Si 2.98", "next_site_eV": 0.15, "neighbours_there_Å": "O 1.98, O 2.17, O 2.67, Mg 3.02", "guest_moves_Å": 1.7, "film's_largest_move_Å": 1.0}, {"top_eV": 1.48, "neighbours_at_the_top_Å": "O 2.07, O 2.31", "next_site_eV": 1.13, "neighbours_there_Å": "O 1.96, O 2.04, Mg 2.58", "guest_moves_Å": 1.6, "film's_largest_move_Å": 0.6}, {"top_eV": 2.12, "neighbours_at_the_top_Å": "O 2.06, O 2.10, O 2.25, Si 2.48, O 2.57", "next_site_eV": 0.73, "neighbours_there_Å": "O 1.88, O 2.06, O 2.30, Si 2.32, O 2.66", "guest_moves_Å": 2.9, "film's_largest_move_Å": 0.9, "lesser_sites_passed": 4}, {"top_eV": 1.62, "neighbours_at_the_top_Å": "O 2.02, O 2.08, O 2.23, Si 2.30", "next_site_eV": 1.33, "neighbours_there_Å": "O 2.03, O 2.14, O 2.27, Si 2.41, O 2.58", "guest_moves_Å": 1.6, "film's_largest_move_Å": 1.1}, {"top_eV": 2.21, "neighbours_at_the_top_Å": "O 2.03, O 2.07, O 2.25, O 2.28, Mg 2.73", "next_site_eV": 1.92, "neighbours_there_Å": "O 1.98, O 2.02, O 2.19, O 2.24, Si 2.37, Mg 2.78", "guest_moves_Å": 2.0, "film's_largest_move_Å": 1.6, "lesser_sites_passed": 1}], "film's_bonds_changed_at_the_end": {"broken": {"Mg–O": 10}, "made": {"Mg–O": 9}}, "lasting_change_in_the_film_eV": 0.05}}}, "doubts": ["Some of these results are doubtful; see the notes after them."], "notes_on_the_results": {"doubts": ["The highest top in cell 1 is the highest point of a pull or a band, as no saddle converged, so it's rough, and more often too high than too low.", "In the single step over the highest top in cell 2, one of the film's atoms moves 0.8 Å, and the guest only 0.4 Å. That may be what frees the guest, or a lower chain may avoid it."]}, "run_times": ["further relaxations at one charge, in r²SCAN at the searches' cutoff, in our DFT code, 2 runs (111 atoms): 221 to 251 s each on one H100.", "a stretch of the search for hops, in r²SCAN at the searches' cutoff, in our DFT code, 5 runs (111 atoms): 900 to 2,485 s each on one H100.", "searches for saddles and their ends with a learned potential, and not DFT, 4 runs (111 atoms): 304 to 343 s each on one shared H100.", "saddles from proposed paths, in r²SCAN at the searches' cutoff, in our DFT code, 2 runs (111 atoms): 349 to 433 s each on one H100.", "single points in r²SCAN, with the search for lower states, in our DFT code, 8 runs (110 to 111 atoms): 38 to 1,075 s each on 8 vCPUs (AMD EPYC 9755).", "single points in r²SCAN, then r²SCAN+rVV10, then PBEsol, with the search for lower states, in our DFT code, 5 runs (111 atoms): 236 to 319 s each on 8 vCPUs (AMD EPYC 9755).", "single points in HSE06, then DD-PBE0, with the search for lower states, in our DFT code, 5 runs (111 atoms): 37 to 50 s each on one H100.", "relaxations of the film with the guest taken out, in r²SCAN at the searches' cutoff, in our DFT code, 2 runs (110 atoms): 221 to 281 s each on 4 vCPUs (AMD EPYC 9755).", "bands that could complete a lower chain, in r²SCAN at the searches' cutoff, in our DFT code (111 atoms): 86 s on one H100."]}